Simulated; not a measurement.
{"formula": "Pb(OH)I", "space_group": "Pnma", "property": "point defect", "of": {"defect": "S on O's site"}, "method": {"name": "r²SCAN supercell at one k-point, searched from several starting structures in PBEsol, relaxed in VASP, given its energies by single points in our DFT code, corrected for its size, and set against HSE06's band edges", "program": "VASP 6.6.1 for the supercells' structures, with our DFT code for their energies, our DFT code for the band edges and the permittivity, and pydefect 0.10.1 for the correction", "known_error": "This sort of defect wasn't checked systematically, but donors' levels deeper than 0.1 eV were 0.4 eV from measured ones on average, and anion vacancies' 0.6 eV, and localised holes were up to 0.8 eV too deep; formation energies were 0.5 eV off for Schottky and Frenkel pairs, nearly all in halides, and a like calculation of neutral oxygen vacancies was 0.8 eV off. All those tests but the oxygen vacancies' had VASP's energies for the supercells, and not our DFT code's. The cells weren't relaxed again in our DFT code, which would usually change the energies only slightly. A capture's relaxation and emission peak are more sensitive to that."}, "notes": ["Charges from +4 to −2 were calculated, in a supercell of 64 atoms whose images lie 11.6 Å apart. There, at one mean-value k-point, away from Γ, VASP relaxed 30 defect structures with PBEsol, and then, with r²SCAN, the best at each charge that the defect held. A relaxation stops, often at its first step in the second functional, once it is predicted to gain under 4 meV more in the first or 8 meV in the second, and that gain is counted. One that runs out of steps may have up to 50 meV left. The size correction (after Kumagai and Oba) uses a static permittivity of 16 to 40 by axis.", "The remaining notes are on the crystal's structure and ground state.", "The gap in r²SCAN is typically 20 to 30% too narrow, by our tests.", "With spin–orbit coupling a gap in r²SCAN is usually too narrow, so it needn't be nearer the real one than the gap without."], "caution": "Some of these results are doubtful; see the notes after them.", "structure": {"cell": {"a": 7.913, "b": 4.233, "c": 10.558}, "sites": [["Pb", "4c", 0.1803, 0.25, 0.0794], ["O", "4c", 0.3858, 0.25, 0.4656], ["H", "4c", 0.3145, 0.25, 0.3911], ["I", "4c", 0.4483, 0.25, 0.819]], "relaxed_in": "r²SCAN", "starting_structure": "a calculated one from the Materials Project"}, "values": {"host_band_gap_eV": 3.68, "stable_charges": [2, 1, 0, -2], "further_charges_may_be_stable": true, "transition_levels": [{"charges": "+2/+1", "above_valence_band_eV": 0.56, "below_conduction_band_eV": 3.12}, {"charges": "+1/0", "above_valence_band_eV": 0.6, "below_conduction_band_eV": 3.08, "kind": "hole localised at the defect"}, {"charges": "0/-2", "above_valence_band_eV": 3.12, "below_conduction_band_eV": 0.56}], "formation_energy_with_fermi_level_at_valence_band_top_eV": {"+3": 0.41, "+2": 0.28, "+1": 0.84, "0": 1.44, "-1": 5.09, "-2": 7.69}, "formation_energy_with_fermi_level_in_mid_gap_eV": 1.44, "growth_for_these_energies": {"chemical_potentials_from_elements_at_0_K_eV": {"S": -0.84, "O": -2.08}, "in_equilibrium_with": ["I₂ gas at 1000 K and 1 bar", "solid PbS from the Materials Project", "solid Pb₃O₂(OH)I (structure by analogy)"]}, "unpaired_electrons": {"+2": 0, "+1": 1, "0": 0, "-2": 0}, "capture_of_a_carrier": {"charge_before": 1, "captures": "electron", "zero_phonon_line_eV": 3.08, "relaxation_energy_eV": 0.98, "mean_phonon_energy_meV": 34, "huang_rhys_factor": null, "classical_barrier_to_nonradiative_capture_eV": 1.13, "emission_peak_if_radiative_eV": 2.1, "emission_width_at_300_K_eV": 0.57}}, "ground_state": {"method": "r²SCAN", "program": "our DFT code", "energy_above_hull_meV_per_atom": 0, "magnetic_order": "none"}, "notes_on_the_results": {"notes": ["Aligned by the mean electrostatic potential, HSE06's valence-band top lies 0.34 eV below r²SCAN's, and its conduction-band bottom 0.11 eV above r²SCAN's, whose gap is 3.23 eV with the supercell's settings. These values leave out spin–orbit coupling, which narrows the ground state's gap by 0.61 eV. Unless it is said below, a deep level stays put while those edges move, so its depth changes by that edge's shift.", "The formation energies and levels are from single points in our DFT code with r²SCAN, at the same k-point, on the structures that VASP relaxed: the perfect cell's and the defect's at charges of +4, +3, +2, +1, 0, −1 and −2, and also as the trapped hole distorts it. The elements' energies are our DFT code's too, as the chemical potentials are. The structures, the spins, the orbitals that decide which states count and the relaxation that follows a capture are VASP's. So are r²SCAN's own gap and band edges above, and the energy by which the perfect crystal traps a carrier, which therefore compares only roughly with the energies here.", "At the level (+1/0) the hole is localised on and around one I (one with 3 Pb neighbours). Its energy is taken from the orbital that it empties, in the distorted cell with that orbital filled, since r²SCAN would spread it out, and moves with the valence-band top from r²SCAN to HSE06. The level (0/−2) takes more than one electron at once (negative U), and there the charge −1 lies 0.53 eV higher.", "At a charge of 0, it has 1 H at 1.34 Å, where O had 1 H at 0.97 Å, and lies 0.3 Å off the site, and one H atom has moved 0.7 Å away from the defect's site. At a charge of +2, it has 1 H at 1.38 Å and 1 O at 1.67 Å, where O had 1 H at 0.97 Å, and lies 1.1 Å off the site, and one H atom has moved 1.9 Å off its site. At a charge of −2, it has 3 Pb at 2.61 to 2.66 Å and 1 H at 2.86 Å, where O had 1 H at 0.97 Å and 3 Pb at 2.38 to 2.49 Å, and lies 0.5 Å off the site, and one H atom has moved 2.4 Å away from the defect's site. At a charge of +1 the defect has the localised hole. 46% of its orbital is on one I, with 34% on one S and 6% on another I, up to 4.6 Å away. The first I's 3 bonds to Pb, of 3.42 to 3.50 Å, lengthen by between 0.10 and 0.46 Å. The I moves 0.42 Å relative to those neighbours. Of the atoms that hold it, one I and one S close from 3.87 to 3.16 Å. Farther out, one H at 3.37 Å moves most, by 0.97 Å.", "By these energies the crystal can't form from H₂, I₂ and O₂ at 1000 K and 1 bar (−0.71 eV for H, −1.06 eV for I and −1.10 eV for O), so the growth that needs the least of those gases is taken, whether or not it is the best.", "At a charge of +1 the defect can capture an electron from the conduction-band bottom, which frees 3.08 eV. The atoms then move, by 10.8 amu^½ Å in mass-weighted distance, and give 0.98 eV to phonons, so the emission peaks at 2.10 eV. Of that relaxation, 0.25 eV is the correction for the cell's size, mostly for the ions' polarisation beyond it. The motion and its forces are only those within the cell. By the forces that set off that motion, the phonons' mean energy is 34 meV, and so the Huang–Rhys factor is 29. That makes the band 0.43 eV wide at half its height in the cold, and 0.57 eV at 300 K. The two states' parabolas cross 1.1 eV up, which is the classical barrier to capture without light. Any error in HSE06's gap passes into these energies. Stiff modes rule the phonons' mean energy, and far softer ones the atoms' motion, so that Huang–Rhys factor can't be trusted. In our tests in GaN, this method's emission peaks were 0.15 to 0.9 eV too low.", "At a charge of +4 at least one starting structure didn't settle, or rearranged the whole cell, and is left out.", "These further numbers aren't settled. A state at a charge of +4 isn't counted, since this method can't put a further, loosely held hole on the same footing as the trapped first one. If it is counted, then by r²SCAN's own states, at +4, +3, +2, +1, 0, −1 and −2, without the trapped one, (+4/+2) lies 0.00 eV above the valence-band top.", "By this method a hole also traps itself in the perfect crystal, by 0.36 eV, so no more than the rest of its depth binds it to the defect.", "The supercell's shape and volume were held, and the strain around this S reaches its images, so the formation energies may be too high or too low.", "The charge +1 is stable by only 0.02 eV, which is within this method's error, so it may not be stable at all. An electron that might trap itself beside it wasn't sought. Only the nearest neighbours are listed, so longer bonds may be left out. In such a compound of Pb, HSE06's gap may be too wide as well as too narrow, and the levels' depths err with it. The edges' error also passes into the formation energies of charged states, and of those with a shallow or localised carrier."]}, "run_times": {"this_property": ["Our DFT code, r²SCAN single point, 11 runs: from 11 s (16 atoms, 36 k-points) to 1.7 min (64 atoms, 1 k-point, spin-polarised, charged cell) on 4 vCPUs, summing to 11 min.", "Our DFT code, HSE06 single point with band energies (16 atoms, 20 k-points, bands at 7 k-points): 1.8 min on 16 vCPUs (AMD EPYC).", "Our DFT code, r²SCAN single point with band energies (16 atoms, 72 k-points, bands at 4 k-points): 24 s on 4 vCPUs (Intel Xeon).", "Our DFT code, r²SCAN DFPT Γ-point phonons, permittivity and Born charges with their ground state (16 atoms, 36 k-points, further k-points of its own for the field's response): 91 s on 16 vCPUs (Intel Xeon).", "Our DFT code, r²SCAN DFPT Γ-point phonons with their ground state (16 atoms, 120 k-points): 77 s on 16 vCPUs (Intel Xeon).", "pydefect, finite-size charge corrections, 51 runs: 2 to 6 s each on 4 vCPUs, summing to 2.6 min.", "Our DFT code, r²SCAN single point with band energies (16 atoms, 72 k-points, bands at 14 k-points): 37 s on 4 vCPUs (Intel Xeon).", "Its runs, timed or not, include those on the perfect crystal, and any on an element, but not those behind its hull of competing phases."]}}